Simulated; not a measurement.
{"formula": "KMnTiS3", "space_group": "P-1", "property": "Bader charges", "method": {"name": "r²SCAN, with Bader's analysis of the density", "program": "our DFT code", "known_error": "In our tests on over 100 crystals, our DFT code's and VASP's mean charges of an element differed by 0.01 e in the median, and by about 0.3 e at most, in perchlorates, where our DFT code's match a calculation with all the electrons."}, "notes": ["A Bader charge is not an oxidation state: in a salt it's usually smaller, and in an alloy it also counts how the atoms share the space.", "Our own script averages the atoms' charges, and gives any maximum of the density on a bond between two like atoms of a non-metal or metalloid to those atoms.", "The remaining notes are on the crystal's structure and ground state.", "r²SCAN can choose the wrong magnetic order, or give one to a crystal that really has none."], "caution": "The crystal's structure or ground state is in some doubt; see the notes after the results.", "structure": {"cell": {"a": 7.377, "b": 7.398, "c": 10.469, "alpha": 69.49, "beta": 84.59, "gamma": 75.19}, "sites": [["K", "2i", 0.4856, 0.0057, 0.2522], ["K", "2i", 0.4872, 0.5027, 0.2478], ["Mn", "2i", 0.0677, 0.3538, 0.7446], ["Mn", "2i", 0.0723, 0.8529, 0.761], ["Ti", "1a", 0, 0, 0], ["Ti", "1c", 0, 0.5, 0], ["Ti", "2i", 0.002, 0.2456, 0.5107], ["S", "2i", 0.122, 0.3452, 0.2502], ["S", "2i", 0.1306, 0.8459, 0.2489], ["S", "2i", 0.2293, 0.9219, 0.5522], ["S", "2i", 0.2299, 0.2163, 0.9493], ["S", "2i", 0.2342, 0.4241, 0.5435], ["S", "2i", 0.2398, 0.7105, 0.9584]], "relaxed_in": "r²SCAN", "starting_structure": "a calculated one from the Alexandria database"}, "values": {"mean_charges_e": {"K": 0.84, "Mn": 1.07, "Ti": 1.7, "S": -1.2}, "mean_basin_volumes_Å3": {"K": 20.9, "Mn": 11.9, "Ti": 10.1, "S": 28.8}}, "ground_state": {"method": "r²SCAN", "program": "our DFT code", "energy_above_hull_meV_per_atom": 56, "magnetic_order": "ferrimagnetic", "kind_of_order_is_decided_in_this_method": false}, "notes_on_the_results": {"notes": ["The remaining notes are on the crystal's structure and ground state.", "The crystal's relaxation began in space group Cmcm with 12 atoms in the primitive cell, and didn't keep that symmetry.", "The magnetic order is undecided, since the runs disagree on how the lowest states rank.", "Against the structure on which the magnetic orders were first compared, the lowest one's relaxation shifts atoms by up to 0.11 Å.", "Calculated moments can open a gap as narrow as this crystal's in one that is really a metal, as r²SCAN's do in TaSe₂, though a real gap may also be wider."]}, "run_times": {"this_property": ["Our DFT code, r²SCAN single point with Bader charges (24 atoms, 270 k-points, spin-polarised): 9.1 min on 16 vCPUs (Intel Xeon)."]}}